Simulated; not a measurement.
{"formula": "Sc2PdGa", "space_group": "Fm-3m", "property": "orbital make-up of the electronic states", "method": {"name": "r²SCAN, with Löwdin's projections of the states", "program": "our DFT code", "known_error": "In our tests on 61 crystals, our DFT code and VASP agreed within 0.05 eV on a centre and 1 point on a share nine times in ten, but another choice of orbitals often changes a share by 10 to 60% of itself, and typically moves a centre by 0.1 eV, or by 0.3 for an early metal's d and 0.7 for a metal's p."}, "notes": ["Our DFT code projects the states on free atoms' orbitals, made orthogonal by Löwdin's method, and our own script averages over energy, so counts and shares are approximate.", "A shell's centre is the mean energy of the middle 80% of its filled states, over all its element's atoms, and its marks are the means around their 10% and 90% points. Its count includes its share of the bonds, so a formally empty shell has one too.", "Energies are from the Fermi level, and states are counted down to −12 eV, or −17 for Sc 3d, Ga 4s and Ga 4p. A shell may have gaps between its marks, so its centre is a mean and needn't be a level. Weight in a distant band can pull a mark far out, and the centre too.", "Densities of states are of both spins, and are converged to about 5%, except beside narrow peaks and in dips. Those at the Fermi level are averaged over about 0.1 eV, so beside a steep edge they take in its tail.", "The rest of the states lies in shells that aren't named, such as most elements' outer s, or in no orbital, as between the atoms. Most metals' empty p shells aren't projected on, so their neighbours' counts and shares take in part of that weight.", "The d shell of Sc is wide enough to take in part of the neighbours' states, so its weight in the filled states and at the Fermi level can be too high."], "structure": {"cell": {"a": 6.653}, "sites": [["Sc", "8c", 0.25, 0.25, 0.25], ["Pd", "4a", 0, 0, 0], ["Ga", "4b", 0.5, 0.5, 0.5]], "relaxed_in": "r²SCAN", "starting_structure": "a calculated one from the Alexandria database"}, "values": {"filled_shells": {"Sc 3d": {"electrons_per_atom": 1.8, "centre_eV": -2.12, "lower_mark_eV": -4.9, "upper_mark_eV": -0.3}, "Pd 4d": {"electrons_per_atom": 9.2, "centre_eV": -3.53, "lower_mark_eV": -4.1, "upper_mark_eV": -2.4}, "Ga 4s": {"electrons_per_atom": 1.3, "centre_eV": -6.58, "lower_mark_eV": -7.7, "upper_mark_eV": -2.5}, "Ga 4p": {"electrons_per_atom": 2.8, "centre_eV": -2.32, "lower_mark_eV": -4.5, "upper_mark_eV": -0.5}}, "states_at_the_fermi_level_per_eV_per_atom": 0.61, "mean_states_per_eV_per_atom_in_ranges_from_the_fermi_level": {"−1.5 to 0 eV": 0.58, "−0.3 to 0 eV": 0.55, "0 to 0.3 eV": 0.59, "0 to 1.5 eV": 0.98}, "shares_at_the_fermi_level_percent": {"Sc 3d": 53, "Ga 4p": 24, "Pd 4d": 15, "Ga 4s": 1, "the rest": 8}, "states_at_the_fermi_level_per_eV_per_atom_of_its_element": {"Sc 3d": 0.64, "Pd 4d": 0.36, "Ga 4s": 0.021, "Ga 4p": 0.58}}, "ground_state": {"method": "r²SCAN", "program": "our DFT code", "energy_above_hull_meV_per_atom": 17, "magnetic_order": "none"}, "notes_on_the_results": {"notes": ["Within 1.5 eV of the Fermi level the density of states, per eV and atom and averaged over about 0.1 eV, is highest (1.65) at +0.60 eV. It stays above half of that from +0.43 to +0.72 eV. Within 1.5 eV of the Fermi level it is lowest (0.50) at +0.25 eV.", "The remaining notes are on the crystal's structure and ground state.", "Another structure of this formula, one from OQMD in space group P4/mmm, lies 12 meV per atom below the crystal."]}, "run_times": {"this_property": ["Our DFT code, r²SCAN single point with density of states (4 atoms, 9×9×9 k-mesh, 17×17×17 k-mesh for the density of states): 11 s on 4 vCPUs (Intel Xeon)."]}}